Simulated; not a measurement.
{"formula": "NaPbAs", "space_group": "P6_3mc", "property": "relaxed structure and formation energy", "method": {"name": "r²SCAN+rVV10", "program": "our DFT code"}, "notes": ["A learned potential took the relaxation's first steps, and DFT finished it. No distortion of lower symmetry was looked for, except any that an order of spins or orbitals brings, so the crystal may be unstable against one.", "The hull is built from a list of measured and predicted phases of these elements, in the same method. Most of those were relaxed by a learned potential and then loosely by DFT, which in a few left the potential's cell as it was.", "Without spin–orbit coupling, which lowers free atoms of Tl, Pb, Bi and Po, the cohesive energy is too high.", "The formation energy is relative to bcc Na, fcc Pb and grey As.", "Our list of phases has no other structure of this formula, so none was compared.", "Without spin–orbit coupling, the gap in r²SCAN+rVV10 of a compound of Pb, Bi or Po can be far wider than the real one, as it is in PbTe and Bi₂Te₃.", "With spin–orbit coupling a gap in r²SCAN+rVV10 is usually too narrow, so it needn't be nearer the real one than the gap without."], "caution": "Some of these results are doubtful; see the notes after them.", "values": {"formation_energy_eV_per_atom": -0.363, "energy_above_hull_meV_per_atom": 0, "cohesive_energy_eV_per_atom": 2.8, "band_gap_eV": 0.18, "gap_is_direct": false, "least_direct_gap_eV": 0.82, "density_g_per_cm3": 6.05, "volume_Å3_per_atom": 27.92, "magnetic_order": "none", "formation_energy_with_spin_orbit_eV_per_atom": -0.346, "band_gap_with_spin_orbit_eV": 0.0, "states_at_fermi_level_with_spin_orbit_per_eV_per_atom": null, "dimensions_of_bonding": 3, "is_polar": true, "nearest_neighbours_Å": {"Pb–As": 2.81, "Na–As": 2.94}, "neighbours": {"Na": "3 As at 2.94 Å and 3 Pb at 3.41 Å", "Pb": "3 As at 2.81 Å and 3 Na at 3.41 Å", "As": "3 Pb at 2.81 Å and 3 Na at 2.94 Å [AsPb₃Na₃ octahedron, angles 86 to 97°]"}, "lowest_mixture_of_other_formulas": [{"formula": "NaAs", "space_group": "P2_1/c", "share_of_atoms": 0.667, "formation_energy_eV_per_atom": -0.509, "structure_is_from": "the Materials Project"}, {"formula": "Pb", "share_of_atoms": 0.333}], "energy_above_that_mixture_meV_per_atom": -24}, "structure": {"cell": {"a": 4.211, "c": 10.908}, "sites": [["Na", "2b", "1/3", "2/3", 0], ["Pb", "2a", 0, 0, 0.2185], ["As", "2b", "1/3", "2/3", 0.3477]], "relaxed_in": "r²SCAN+rVV10", "before_relaxation": {"source": "a calculated one, made by putting other elements into a structure from the Materials Project or the Crystallography Open Database and relaxing it with the learned potential PET-OMat", "space_group": "P6_3mc", "cell": {"a": 4.29, "c": 11.306}, "sites": [["Na", "2b", "1/3", "2/3", 0], ["Pb", "2a", 0, 0, 0.2275], ["As", "2b", "1/3", "2/3", 0.3532]]}}, "notes_on_the_results": {"notes": ["The values with spin–orbit coupling rest on a further run, with no atom moved. All the others leave it out. In our tests on six compounds, our DFT code and VASP differed by 0.01 eV per atom on average in the coupling's effect on the formation energy. Its states at the Fermi level have no value with spin–orbit coupling, since the mesh of k-points doesn't resolve so few.", "With a gap as narrow as this crystal's, r²SCAN+rVV10 can put the wrong valley lowest, as it does in Ge.", "Through its 3 As, Na shares edges with 3 Pb, and corners with 6 Na (Na–As–Na 91°) and 3 Pb. Through its 3 As, Pb shares edges with 3 Na, and corners with 3 Na and 6 Pb (Pb–As–Pb 97°).", "The relaxed crystal is itself among the listed phases, one from Alexandria.", "No moments survive from a start with parallel spins.", "The band gap is indirect, from a point near k = (0.06, 0.05, 0) to a point near k = (0.37, 0, 0). The least direct gap lies at a point near k = (0.05, 0.01, 0). Here k is in the reciprocal axes of the conventional cell.", "With spin–orbit coupling any gap is at most 0.04 eV."], "on_the_method": {"known_error": "On compounds with a large volume per atom in our tests, it missed measured formation enthalpies by 0.06 eV per atom and volumes by 1.7% on average. Its competing phases and elements may have used any of our builds. Put on one zero, their energies agreed within 0.13 meV per atom in nine of ten, but about one magnetic run in fifty ended in another state."}}, "run_times": {"relaxation_and_ground_state": ["Our DFT code, r²SCAN+rVV10 single point, 5 runs (6 atoms): from 8 s (108 k-points) to 22 s (324 k-points) on 4 vCPUs (Intel Xeon), summing to 64 s.", "Our DFT code, r²SCAN+rVV10 relaxation (6 atoms, 147 k-points, 5 steps): 17 s on 4 vCPUs (Intel Xeon).", "Our DFT code, r²SCAN+rVV10 single point with band energies, 4 runs (6 atoms, 192 k-points): from 15 s (bands at 38 k-points) to 18 s (bands at 28 k-points) on 4 vCPUs (Intel Xeon), summing to 68 s.", "Our DFT code, r²SCAN+rVV10+SOC single point with band energies (6 atoms, 108 k-points, bands at 10 k-points): 32 s on 4 vCPUs (Intel Xeon).", "Our DFT code, r²SCAN+rVV10+SOC single point with density of states (6 atoms, 147 k-points, 1,176-point k-mesh for the density of states): 45 s on 16 vCPUs (Intel Xeon).", "Together these used 24 vCPU-minutes."]}}